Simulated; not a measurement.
{"formula": "Ca2AgZnF8", "space_group": "P-1", "property": "magnetic ground state among collinear orders", "method": {"name": "r²SCAN", "program": "dft", "known_error": "On insulators without a U in our tests, it told rightly whether a magnet has a net moment or is an antiferromagnet in 124 of 135, missed measured ordered moments by 0.4 μB on average, and gave an order to 9 of 22 that really have none. Its competing phases and elements may have used one too. Put on one zero, their energies agreed within 0.13 meV per atom in nine of ten, but about one magnetic run in fifty ended in another state."}, "notes": ["The moments are spins alone, and a site's is that within a sphere whose radius is about 0.4 of its atom's shortest bond.", "A label such as F2 counts that element's sites, in the structure's order."], "caution": "Some of these results are doubtful; see the notes after them.", "values": {"magnetic_order": "ferromagnetic", "kind_of_order_is_decided_in_this_method": false, "net_moment_μB_per_formula_unit": 1.0, "magnetisation_T": 0.074, "site_moments_μB": {"Ag": 0.58, "F2": 0.1, "F4": 0.1}, "list_of_orders": [{"order": "spins opposed in none of the Ag–Ag pairs at 3.90 Å, all at 5.31 Å and none at 7.67 Å", "energy_meV_per_magnetic_atom": -0.3}, {"order": "spins opposed in none of the Ag–Ag pairs at 3.90 Å, all at 5.31 Å and all at 7.67 Å", "energy_meV_per_magnetic_atom": -0.3}, {"order": "spins opposed in none of the Ag–Ag pairs at 3.90 Å, none at 5.31 Å and all at 7.67 Å", "energy_meV_per_magnetic_atom": 0.0}, {"order": "parallel spins", "energy_meV_per_magnetic_atom": 0}, {"order": "spins opposed in all of the Ag–Ag pairs at 3.90 Å, none at 5.31 Å and all at 7.67 Å", "energy_meV_per_magnetic_atom": 1.0}]}, "structure": {"cell": {"a": 3.898, "b": 5.313, "c": 7.666, "alpha": 83.89, "beta": 89.34, "gamma": 83.41}, "sites": [["Ag", "1a", 0, 0, 0], ["Ca", "2i", 0.4995, 0.497, 0.2573], ["Zn", "1b", 0, 0, 0.5], ["F", "2i", 0.0469, 0.2468, 0.2914], ["F", "2i", 0.0508, 0.2421, 0.764], ["F", "2i", 0.4315, 0.7643, 0.4766], ["F", "2i", 0.4462, 0.7456, 0.9798]], "relaxed_in": "r²SCAN", "starting_structure": "a calculated one from the Alexandria database"}, "ground_state": {"method": "r²SCAN", "program": "dft", "energy_above_hull_meV_per_atom": 54}, "notes_on_the_results": {"notes": ["By their coarse meshes of k-points, the list's energies can be several meV off.", "The magnetic order is undecided, since the lowest states are too close to rank with confidence. One of them has opposed spins and no net moment, and the values are for another.", "No state is clearly lower than this one, of those found from ten collinear starts. The list's distances and energies, per Ag, are from rougher runs with fewer k-points, on the structure relaxed from parallel spins. With the full k-points, and relaxed only where that promised a gain, the best other state lies 0.3 meV per Ag lower. That is so slight that parallel spins are shown by convention. The gap depends on the order: in r²SCAN and on the same k-points, another state, with opposed spins and no net moment, has a gap that is 0.09 eV wider. The list leaves out further states, from +1.0 up.", "Without a U, the gap in r²SCAN of a compound with moments on an open d shell can be several times too narrow."]}}